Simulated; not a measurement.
{"formula": "Ba2CaPd4In3", "space_group": "P-4m2", "property": "Bader charges", "method": {"name": "r²SCAN, with Bader's analysis of the density", "program": "our DFT code", "known_error": "In our tests on over 100 crystals, our DFT code's and VASP's mean charges of an element differed by 0.01 e in the median, and by about 0.3 e at most, in perchlorates, where our DFT code's match a calculation with all the electrons."}, "notes": ["Sites are numbered by element in the order of the structure's list, and are given only where an element's atoms differ by 0.05 e or more.", "A Bader charge is not an oxidation state: in a salt it's usually smaller, and in an alloy it also counts how the atoms share the space.", "Our own script averages the atoms' charges, and gives any maximum of the density on a bond between two like atoms of a non-metal or metalloid to those atoms.", "Electrons between the atoms, as in an electride, count as an atom's unless the density has a maximum there."], "values": {"mean_charges_e": {"Ba": 1.26, "Ca": 1.31, "Pd": -1.02, "In": 0.09}, "charges_of_unlike_sites_e": {"Pd1": -0.8, "Pd2": -0.8, "Pd3": -1.25, "In1": -0.19, "In2": 0.23}, "mean_basin_volumes_Å3": {"Ba": 28.0, "Ca": 14.9, "Pd": 27.8, "In": 24.7}}, "structure": {"cell": {"a": 4.792, "c": 11.169}, "sites": [["Ba", "2g", 0, 0.5, 0.2707], ["Ca", "1a", 0, 0, 0], ["Pd", "1c", 0.5, 0.5, 0.5], ["Pd", "1d", 0, 0, 0.5], ["Pd", "2g", 0, 0.5, 0.8583], ["In", "1b", 0.5, 0.5, 0], ["In", "2g", 0, 0.5, 0.6116]], "relaxed_in": "r²SCAN", "starting_structure": "a calculated one from the Alexandria database"}, "ground_state": {"method": "r²SCAN", "program": "our DFT code", "energy_above_hull_meV_per_atom": 39, "magnetic_order": "none"}, "run_times": {"this_property": ["Our DFT code, r²SCAN single point with Bader charges (10 atoms, 384 k-points): 42 s on 4 vCPUs (AMD EPYC)."]}}